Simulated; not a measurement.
{"formula": "CeHfGe2O8", "space_group": "I-4m2", "property": "band gap", "method": {"name": "HSE06, without phonons or spin–orbit coupling, but for the values that name the coupling", "program": "dft", "known_error": "In our three tests on gaps that end in an empty f level, HSE06 without spin–orbit coupling lay 0 to 1.1 eV above the measured optical gap."}, "notes": ["HSE06's band edges were sought on its k-mesh, at points where the ground state's bands lie at or near their edges, and where its own levels pointed to a narrower gap. So a place that symmetry doesn't fix is usually taken from those bands, and is only rough.", "The change that spin–orbit coupling makes to the gap is from HSE06 made self-consistent with it.", "Coordinates of k are in the reciprocal axes of the conventional cell."], "values": {"band_gap_eV": 3.81, "gap_type": "indirect, but nearly direct", "valence_top_at": "zone-boundary point k = (0.5, 0, 0.5)", "conduction_bottom_at": "near k = (0, 0, 0.7)", "least_direct_gap_eV": 3.82, "least_direct_gap_at": "zone-boundary point k = (0.5, 0, 0.5)", "band_gap_with_spin_orbit_eV": 3.66, "least_direct_gap_with_spin_orbit_eV": 3.69}, "structure": {"cell": {"a": 6.88, "c": 6.357}, "sites": [["Ce", "2a", 0, 0, 0], ["Hf", "2c", 0, 0.5, 0.25], ["Ge", "2b", 0, 0, 0.5], ["Ge", "2d", 0, 0.5, 0.75], ["O", "8i", 0.1943, 0, 0.6789], ["O", "8i", 0.3214, 0, 0.0552]], "relaxed_in": "r²SCAN", "starting_structure": "a calculated one from the Alexandria database"}, "ground_state": {"method": "r²SCAN", "program": "dft", "energy_above_hull_meV_per_atom": 59, "band_gap_eV": 2.29, "band_gap_with_spin_orbit_eV": 2.14, "magnetic_order": "none"}, "run_times": {"this_property": ["HSE06 single point with band energies, 2 runs (12 atoms): 25 s (3×3×3 k-mesh, bands at 4 k-points) and 32 s (4×4×4 k-mesh, bands at 2 k-points) on 16 vCPUs (Intel Xeon).", "HSE06+SOC single point with band energies (12 atoms, 3×3×3 k-mesh, bands at 4 k-points): 1.9 min on 16 vCPUs (Intel Xeon).", "Together these used 45 vCPU-minutes."]}}